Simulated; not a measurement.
{"formula": "BaSrLa4O8", "space_group": "Pmc2_1", "property": "band gap", "method": {"name": "HSE06, without phonons or spin–orbit coupling, but for the values that name the coupling", "program": "dft", "known_error": "In our tests on crystals other than halides to which it gave 4 to 6 eV, HSE06 missed 14 measured band gaps by 0.4 eV on average, nearly always too narrow, and 28 edges of absorption by as much, either way."}, "notes": ["Coordinates of k are in the reciprocal axes of the conventional cell."], "values": {"band_gap_eV": 4.6, "gap_type": "indirect", "valence_top_at": "zone-boundary point k = (0.5, 0.5, 0)", "conduction_bottom_at": "Γ", "least_direct_gap_eV": 4.67, "least_direct_gap_at": "Γ", "band_gap_with_spin_orbit_eV": 4.56}, "structure": {"cell": {"a": 3.682, "b": 12.529, "c": 10.516}, "sites": [["Ba", "2a", 0, 0.1042, 0], ["Sr", "2b", 0.5, 0.3924, 0.4954], ["La", "2a", 0, 0.146, 0.3376], ["La", "2a", 0, 0.368, 0.8121], ["La", "2b", 0.5, 0.1331, 0.674], ["La", "2b", 0.5, 0.366, 0.1543], ["O", "2a", 0, 0.0294, 0.7373], ["O", "2a", 0, 0.2623, 0.6017], ["O", "2a", 0, 0.3404, 0.3142], ["O", "2a", 0, 0.4395, 0.0216], ["O", "2b", 0.5, 0.0677, 0.4621], ["O", "2b", 0.5, 0.177, 0.1829], ["O", "2b", 0.5, 0.2376, 0.8757], ["O", "2b", 0.5, 0.4556, 0.7273]], "relaxed_in": "r²SCAN", "starting_structure": "a calculated one from the Materials Project"}, "ground_state": {"method": "r²SCAN", "program": "dft", "energy_above_hull_meV_per_atom": 24, "band_gap_eV": 3.63, "magnetic_order": "none"}, "notes_on_the_results": {"notes": ["The gap with spin–orbit coupling is HSE06's, less the 0.04 eV that the coupling takes from the gap in r²SCAN on this structure."]}, "run_times": {"this_property": ["HSE06 single point with band energies (28 atoms, 12 k-points, bands at 5 k-points): 57 s on 16 vCPUs (AMD EPYC).", "r²SCAN+SOC single point with band energies (28 atoms, 20 k-points, with a search for the band edges over many further k-points): 4.0 min on 16 vCPUs (AMD EPYC).", "Together these used 78 vCPU-minutes.", "Of these, the runs added for a study of the band edges with spin–orbit coupling (methods run: r²SCAN+SOC) used 63 vCPU-minutes.", "A calculation may also rest on runs that weren't added for it."]}}